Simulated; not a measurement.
{"formula": "La6IrPd5", "space_group": "Immm", "property": "Bader charges", "method": {"name": "r²SCAN, with Bader's analysis of the density", "program": "our DFT code", "known_error": "In our tests on over 100 crystals, our DFT code's and VASP's mean charges of an element differed by 0.01 e in the median, and by about 0.3 e at most, in perchlorates, where our DFT code's match a calculation with all the electrons."}, "notes": ["A Bader charge is not an oxidation state: in a salt it's usually smaller, and in an alloy it also counts how the atoms share the space.", "Our own script averages the atoms' charges, and gives any maximum of the density on a bond between two like atoms of a non-metal or metalloid to those atoms.", "Electrons between the atoms, as in an electride, count as an atom's unless the density has a maximum there.", "The values leave out spin–orbit coupling."], "values": {"mean_charges_e": {"La": 1.39, "Ir": -1.85, "Pd": -1.3}, "mean_basin_volumes_Å3": {"La": 21.8, "Ir": 29.1, "Pd": 26.5}}, "structure": {"cell": {"a": 5.139, "b": 7.312, "c": 15.56}, "sites": [["La", "4g", 0, 0.2388, 0], ["La", "8l", 0, 0.2557, 0.3388], ["Ir", "2b", 0, 0.5, 0.5], ["Pd", "2c", 0.5, 0.5, 0], ["Pd", "4i", 0, 0, 0.181], ["Pd", "4j", 0.5, 0, 0.3315]], "relaxed_in": "r²SCAN", "starting_structure": "a calculated one from the Alexandria database"}, "ground_state": {"method": "r²SCAN", "program": "our DFT code", "energy_above_hull_meV_per_atom": 73, "magnetic_order": "none"}, "run_times": {"this_property": ["Our DFT code, r²SCAN single point with Bader charges (12 atoms, 320 k-points): 25 s on 16 vCPUs (Intel Xeon)."]}}